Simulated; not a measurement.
{"formula": "Li2(OH)I", "space_group": "Pnma", "property": "point defect", "of": {"defect": "I on O's site"}, "method": {"name": "r²SCAN supercell at one k-point, searched from several starting structures in PBEsol, corrected for its size, and set against HSE06's band edges", "program": "VASP 6.6.1, with our DFT code for the band edges and the permittivity, and pydefect 0.10.1 for the correction"}, "notes": ["Charges from +1 to −1 were calculated, in a supercell of 80 atoms whose images lie 12.3 Å apart. There, at one mean-value k-point, away from Γ, VASP relaxed ten defect structures with PBEsol, and then, with r²SCAN, the best at each charge that the defect held. A relaxation stops, often at its first step in the second functional, once it is predicted to gain under 4 meV more in the first or 8 meV in the second, and that gain is counted. One that runs out of steps may have up to 50 meV left. The size correction (after Kumagai and Oba) uses a static permittivity of 4.3 to 5.0 by axis.", "The band edges are HSE06's, by our DFT code, 5.4 eV apart. Aligned by the mean electrostatic potential, HSE06's valence-band top lies 0.39 eV below r²SCAN's, and its conduction-band bottom 0.08 eV above r²SCAN's, whose gap is 4.97 eV with the supercell's settings. These values leave out spin–orbit coupling, which narrows the ground state's gap by 0.24 eV. Unless it is said below, a deep level stays put while those edges move, so its depth changes by that edge's shift.", "Only the nearest neighbours are listed, so longer bonds may be left out.", "The remaining notes are on the crystal's structure and ground state.", "The gap in r²SCAN is typically 20 to 30% too narrow, by our tests.", "With spin–orbit coupling a gap in r²SCAN is usually too narrow, so it needn't be nearer the real one than the gap without."], "caution": "Some of these results are doubtful; see the notes after them.", "structure": {"cell": {"a": 10.335, "b": 5.556, "c": 6.664}, "sites": [["Li", "8d", 0.1095, 0.0004, 0.061], ["O", "4c", 0.4804, 0.25, 0.4177], ["H", "4c", 0.4499, 0.25, 0.2804], ["I", "4c", 0.3258, 0.25, 0.9154]], "relaxed_in": "r²SCAN", "starting_structure": "a calculated one from the Materials Project"}, "values": {"stable_charges": null, "transition_levels": null, "formation_energy_with_fermi_level_at_valence_band_top_eV": null, "formation_energy_with_fermi_level_in_mid_gap_eV": null}, "ground_state": {"method": "r²SCAN", "program": "our DFT code", "energy_above_hull_meV_per_atom": 0, "magnetic_order": "none"}, "notes_on_the_results": {"notes": ["The defect's levels aren't settled, since at a charge of −1 the whole cell rearranged. Started from the same rearrangement, the perfect supercell gains nothing that matters in PBEsol, so the rearrangement is the defect's own, and reaches too far for this cell.", "The study goes on without counting those runs of the defect, so none of the numbers below is settled. As the Fermi level rises through the gap, the defect's charge goes from +1 to −1. (+1/−1) lies 3.01 eV above the valence-band top and 2.44 eV below the conduction-band bottom. It takes more than one electron at once (negative U), and there the charge 0 lies 0.13 eV higher. A missing state could only deepen the donor level.", "At a charge of +1, it has 1 H at 1.92 Å and 4 Li at 2.77 Å, where O had 1 H at 0.97 Å and 4 Li at 1.93 Å, and lies 0.6 Å off the site, and one H atom has moved 1.5 Å away from the defect's site. At a charge of −1, it has 4 Li at 2.70 Å, where O had 1 H at 0.97 Å and 4 Li at 1.93 Å (of which 1 H is now 3.82 Å away), and lies 0.9 Å off the site, and one H atom has moved 3.7 Å away from the defect's site.", "Formation energy, not settled: 3.36 eV with the Fermi level in mid-gap (0.64 eV at the valence-band top and 1.21 eV at the conduction-band bottom), under the conditions of growth that favour the defect most, with chemical potentials, counted from the elements at 0 K, of −1.06 eV for I and −2.61 eV for O, in equilibrium with H₂ gas at 1000 K and 1 bar and solid LiI from the Materials Project. Under the conditions that favour it least, it costs 0.19 eV more.", "At a charge of −1 the defect can capture a hole from the valence-band top, which frees 2.89 eV. Its luminescence isn't settled, since its levels aren't, so these numbers are only for information. The atoms then move, by 9.7 amu^½ Å in mass-weighted distance, and give 1.57 eV to phonons, so the emission peaks at 1.31 eV. Of that relaxation, 0.21 eV is the correction for the cell's size, mostly for the ions' polarisation beyond it. The motion and its forces are only those within the cell. By the forces that set off that motion, the phonons' mean energy is 42 meV, and so the Huang–Rhys factor is 37. That makes the band 0.61 eV wide at half its height in the cold, and 0.74 eV at 300 K. The two states' parabolas cross 0.27 eV up, which is the classical barrier to capture without light. Any error in HSE06's gap passes into these energies. This capture is at the level (0/−1), 2.89 eV above the valence-band top and 2.56 eV below the conduction-band bottom. That isn't among the levels above, since the state at a charge of 0 misses being stable by 0.13 eV where it comes nearest. In that state, with one unpaired electron and 66% of the atoms' spin on one H, it has 4 Li at 2.67 to 2.70 Å, where O had 1 H at 0.97 Å and 4 Li at 1.93 Å (of which 1 H is now 3.37 Å away), and lies 0.9 Å off the site, and one H atom has moved 3.3 Å away from the defect's site.", "At a charge of −1 at least one starting structure didn't settle, or rearranged the whole cell, and is left out.", "These further numbers aren't settled. Another state at a charge of −1 isn't counted, since the whole cell rearranged. If it is counted, then by r²SCAN's own states, at +1, 0 and −1, (+1/−1) lies 2.68 eV below the conduction-band bottom.", "The remaining notes are on the crystal's structure and ground state.", "The competing phase LiI in space group P6_3mc has its ions in tetrahedra, and isn't the usual form, which is rock salt."], "on_the_method": {"known_error": "This sort of defect wasn't checked systematically, but donors' levels deeper than 0.1 eV were 0.4 eV from measured ones on average, and anion vacancies' 0.6 eV; formation energies were 0.5 eV off for Schottky and Frenkel pairs, nearly all in halides, and a like calculation of neutral oxygen vacancies was 0.8 eV off."}}, "run_times": {"this_property": ["Our DFT code, r²SCAN single point (20 atoms, 24 k-points): 11 s on 4 vCPUs (AMD EPYC).", "Our DFT code, HSE06 single point with band energies (20 atoms, 18 k-points, bands at 2 k-points): 52 s on 16 vCPUs (AMD EPYC).", "Our DFT code, r²SCAN single point with band energies (20 atoms, 64 k-points, bands at 4 k-points): 17 s on 4 vCPUs (AMD EPYC).", "Our DFT code, r²SCAN DFPT Γ-point phonons, permittivity and Born charges with their ground state (20 atoms, 24 k-points, further k-points of its own for the field's response): 28 s on 16 vCPUs (AMD EPYC).", "pydefect, finite-size charge corrections, 11 runs: 2 to 4 s each on 4 vCPUs, summing to 32 s.", "Its runs, timed or not, include those on the perfect crystal, and any on an element, but not those behind its hull of competing phases."]}}